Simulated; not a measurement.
{"formula": "TaNbVW", "space_group": "F-43m", "property": "Bader charges", "method": {"name": "r²SCAN, with Bader's analysis of the density", "program": "our DFT code", "known_error": "In our tests on over 100 crystals, our DFT code's and VASP's mean charges of an element differed by 0.01 e in the median, and by about 0.3 e at most, in perchlorates, where our DFT code's match a calculation with all the electrons."}, "notes": ["A Bader charge is not an oxidation state: in a salt it's usually smaller, and in an alloy it also counts how the atoms share the space.", "Our own script averages the atoms' charges, and gives any maximum of the density on a bond between two like atoms of a non-metal or metalloid to those atoms.", "Electrons between the atoms, as in an electride, count as an atom's unless the density has a maximum there.", "The values leave out spin–orbit coupling.", "The remaining notes are on the crystal's structure and ground state.", "r²SCAN can give a metal moments that are too large, or that the real one lacks, and can choose the wrong order."], "caution": "The crystal's structure or ground state is in some doubt; see the notes after the results.", "values": {"mean_charges_e": {"Ta": 0.27, "Nb": 0.51, "V": 0.51, "W": -1.3}, "mean_basin_volumes_Å3": {"Ta": 17.0, "Nb": 15.5, "V": 12.2, "W": 21.6}}, "structure": {"cell": {"a": 6.427}, "sites": [["Ta", "4a", 0, 0, 0], ["Nb", "4b", 0.5, 0.5, 0.5], ["V", "4c", 0.25, 0.25, 0.25], ["W", "4d", 0.75, 0.75, 0.75]], "relaxed_in": "r²SCAN", "starting_structure": "a calculated one from the Alexandria database"}, "ground_state": {"method": "r²SCAN", "program": "our DFT code", "energy_above_hull_meV_per_atom": 77, "magnetic_order": "antiferromagnetic"}, "notes_on_the_results": {"notes": ["The remaining notes are on the crystal's structure and ground state.", "In its magnetic order, a distortion strains the crystal by up to 0.3%, which is averaged out in the structure that is given."]}, "run_times": {"this_property": ["Our DFT code, r²SCAN single point with Bader charges (8 atoms, 864 k-points, spin-polarised): 22 s on 16 vCPUs (AMD EPYC)."]}}